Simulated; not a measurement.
{"material": "Ta on CdSe(10-10)", "family": "semiconductors under one contact", "design": {"semiconductor": "CdSe", "face": "(10-10)", "contact": "Ta"}, "name": "Ta on CdSe(10-10)", "semiconductor": "CdSe", "semiconductor_face": "(10-10)", "contact": "Ta", "contact_structure": "bcc", "contact_space_group": "Im-3m", "spin": "none, so any magnetic order is left out", "terminating_element": null, "segregated_element": null, "method": "Periodic cells of alternating semiconductor and contact, each with two interfaces and its own orientation of the contact, which takes the strain. The learned potential PET-MAD chose each cell's endings and arrangement. Our DFT code then relaxed all but the semiconductor's middle in r²SCAN (PAW, 480 eV). A barrier joins r²SCAN's Fermi level to the bulk's HSE06 band edges through the electrostatic potential in that middle, with spin–orbit coupling in the valence edge. It and the interface energy are means of the cell's two interfaces. The interface energy is against the bulk semiconductor and the strained contact, whose strain energy is the learned potential's, at the chemical potentials given, which are in the middle of any range that is left free, and against the pure element for any added atoms. That with no reservoir has each cell at the potentials that favour it least, of those that the two crystals allow. A relaxation has settled once its forces are under 0.12 eV/Å and the next step promises under 0.03 eV, or once they are under 0.35 eV/Å and two steps have gained under 0.03 eV.", "check_against_measurements": {"summary": "The calculated electron barriers were compared with 84 published values, for cleanly laid metals and a few silicides on 16 semiconductors, and their difference between two semiconductors under one contact was 0.42 eV off (root mean square), or 0.38 eV without two partly finished cases. Diamond, SiC, GaN and ZnO were then set aside, as their barriers had been 0.6 to 1.2 eV off in separate checks of changing the contact, and on the other eleven it was 0.30 eV off, against 0.58 eV for predicting none, with barriers that were 0.16 eV too low on average, and nearly 0.4 eV on ZnS, ZnTe and CdTe. The difference between two contacts on one III–V crystal was worse than predicting none, and so was that between two nitrides or other such compounds on Si or Ge. On Ge, counting a later comparison, six of the seven contacts that were calculated under 0.35 eV measure 0.49 to 0.60. The ordered alloys, InAs, GaSb, AlSb, AlP, BP, BAs, BeTe, CdSe, the polar faces of CdS, compound contacts on any of these but Si and Ge, hole barriers, interface energies and the effect of changing the face are unchecked.", "properties": {"electron barrier": {"bar": "missed, with an error in a change of 0.42 eV, against a bar of 0.40 and 1.50 for predicting no change, once two partly finished cases are counted", "least_change_taken_as_resolved": "0.45 eV"}}, "failed": {"a barrier's change between two contacts on one III–V crystal": "an error in a change of 0.22 eV, against a bar of 0.40 and 0.17 for predicting no change", "a barrier's change between two nitrides or other such compounds on Si or Ge": "an error in a change of 0.36 eV, against a bar of 0.40 and 0.26 for predicting no change"}}, "notes": ["every interface is clean and at 0 K; the search lets the outer 3 to 4 Å of each crystal mix, which for a reactive metal can take up most or all of the contact, as that may be only 11 Å thick", "the search is short and can miss the lowest arrangement, and the barriers have no image lowering or band bending", "the k-mesh is shifted to leave out the zone's centre, so states at a band's very edge aren't sampled; a negative barrier means that the Fermi level lies in the band, and its size is rough", "VASP supplied the band edges' small steps from the k-mesh to the true extrema, and the spin–orbit shift"], "caution": "Some of these results are doubtful; see the notes after them.", "electron_barrier_eV": -0.45, "hole_barrier_eV": 1.87, "hse06_band_gap_eV": 1.41, "interface_energy_J_per_m2": 0.29, "interface_energy_with_no_reservoir_J_per_m2": 0.79, "values_are": "means over the cells", "cells_without_a_result": 0, "barrier_standard_error_eV": 0.1, "barrier_standard_error_is": "from the 0.14 eV by which such a contact's cells usually scatter", "chemical_potentials_against_the_elements_eV": {"Cd": -0.76, "Se": -0.76, "Ta": 0.0}, "cells": [{"contact_face": "(110)", "contact_strains_percent": [2.5, -2.7], "area_angstrom2": 61.6, "formula": "Cd23Se29Ta49", "electron_barrier_eV": -0.44, "hole_barrier_eV": 1.86, "interface_energy_J_per_m2": 0.17, "rough_electron_barriers_at_the_semiconductors_upper_and_lower_faces_from_the_field_in_its_middle_eV": [-0.35, -0.53], "k_mesh": [4, 4, 1], "largest_force_eV_per_angstrom": 0.052, "relaxation_settled": true, "thickest_mixed_layer_angstrom": 0.3, "contact_atoms": 49, "contact_atoms_over_3.6_angstrom_from_the_semiconductors": 32, "structure_from_the_learned_potential": {"lattice_angstrom": [[0.0, 7.089, 0.0], [-8.692, 0.0, 0.0], [1.45, -0.762, 37.504]], "species": ["Ta", "Ta", "Ta", "Ta", "Ta", "Ta", "Ta", "Ta", "Ta", "Ta", "Ta", "Ta", "Ta", "Ta", "Ta", "Ta", "Se", "Se", "Se", "Se", "Se", "Cd", "Cd", "Cd", "Cd", "Se", "Se", "Cd", "Se", "Cd", "Se", "Cd", "Se", "Cd", "Se", "Cd", "Se", "Cd", "Se", "Cd", "Se", "Cd", "Se", "Cd", "Se", "Cd", "Se", "Cd", "Se", "Cd", "Se", "Cd", "Se", "Cd", "Se", "Cd", "Se", "Cd", "Se", "Cd", "Se", "Se", "Cd", "Cd", "Se", "Ta", "Se", "Se", "Se", "Ta", "Ta", "Ta", "Ta", "Ta", "Ta", "Ta", "Ta", "Ta", "Ta", "Ta", "Ta", "Ta", "Ta", "Ta", "Ta", "Ta", "Ta", "Ta", "Ta", "Ta", "Ta", "Ta", "Ta", "Ta", "Ta", "Ta", "Ta", "Ta", "Ta", "Ta", "Ta"], "cartesian_positions_angstrom": [[-3.752, 4.78, -15.363], [-7.064, 3.889, -15.361], [-0.494, 5.691, -15.3], [-1.589, 3.005, -15.281], [-4.857, 2.114, -15.279], [-5.924, 6.571, -15.272], [-8.116, 1.244, -15.222], [-2.672, 0.363, -15.218], [-5.404, 4.276, -13.22], [-2.12, 5.175, -13.081], [-3.227, 2.575, -12.997], [-7.481, 6.106, -12.974], [-8.651, 3.506, -12.978], [-6.52, 1.716, -12.905], [-4.284, -0.098, -12.844], [-1.049, 0.776, -12.797], [-3.895, 4.737, -11.232], [-0.506, 5.733, -11.121], [-6.059, 0.035, -10.969], [-2.909, 0.996, -10.867], [-8.392, 1.938, -10.836], [-6.645, 4.075, -10.642], [-1.795, 3.394, -10.206], [-2.206, 0.006, -8.286], [-6.502, -0.006, -8.212], [-6.524, 4.403, -8.097], [-2.155, 4.453, -7.906], [-8.643, 3.465, -6.81], [-8.705, 0.832, -7.008], [-4.374, 3.484, -6.84], [-4.348, 0.85, -6.953], [-4.346, 7.088, -4.391], [-4.346, 4.424, -4.391], [-8.692, 7.088, -4.391], [-8.692, 4.424, -4.391], [-6.519, 3.544, -3.136], [-6.519, 0.879, -3.136], [-2.173, 3.544, -3.136], [-2.173, 0.879, -3.136], [-2.173, 7.088, -0.627], [-2.173, 4.424, -0.627], [-6.519, 7.088, -0.627], [-6.519, 4.424, -0.627], [-4.346, 3.544, 0.627], [-4.346, 0.879, 0.627], [-8.692, 3.544, 0.627], [-8.692, 0.879, 0.627], [-8.692, 7.088, 3.136], [-8.692, 4.424, 3.136], [-4.346, 7.088, 3.136], [-4.346, 4.424, 3.136], [-2.173, 3.544, 4.391], [-2.173, 0.879, 4.391], [-6.519, 3.544, 4.391], [-6.519, 0.879, 4.391], [-6.464, 7.049, 6.818], [-6.508, 4.396, 6.98], [-2.138, 7.048, 6.864], [-2.21, 4.393, 6.941], [-0.026, 3.474, 8.068], [-4.33, 0.842, 8.108], [-8.633, 0.809, 8.09], [-4.352, 3.485, 8.213], [-5.096, 0.09, 10.469], [-0.748, 5.029, 10.673], [-8.39, 0.226, 10.698], [-4.168, 4.208, 10.863], [-7.13, 2.535, 10.957], [-1.85, 1.622, 11.002], [-2.267, 3.994, 12.677], [-7.753, 4.923, 12.757], [-6.661, 0.458, 12.835], [-5.548, 3.154, 12.853], [-1.267, 6.676, 12.86], [-4.475, 5.797, 12.937], [-3.464, 1.326, 12.947], [-0.127, 2.218, 12.949], [-0.674, 4.449, 15.103], [-3.923, 3.595, 15.132], [-2.832, 6.237, 15.161], [-6.134, 5.336, 15.161], [-8.301, 0.03, 15.183], [-5.058, 0.902, 15.187], [-1.794, 1.801, 15.185], [-7.195, 2.708, 15.193], [-3.402, 1.366, 17.529], [-4.487, 5.793, 17.513], [-5.574, 3.135, 17.509], [-6.665, 0.471, 17.527], [-7.756, 4.909, 17.503], [-0.144, 2.248, 17.523], [-1.232, 6.678, 17.519], [-2.313, 4.024, 17.496], [-5.036, 0.914, 19.886], [-6.117, 5.355, 19.861], [-7.215, 2.688, 19.86], [-8.291, 0.033, 19.897], [-0.685, 4.473, 19.851], [-1.768, 1.801, 19.871], [-2.856, 6.244, 19.882], [-3.945, 3.58, 19.832]]}, "structure_relaxed_in_r2scan": {"lattice_angstrom": [[0.0, 7.089, 0.0], [-8.692, 0.0, 0.0], [1.461, -0.761, 37.469]], "species": ["Ta", "Ta", "Ta", "Ta", "Ta", "Ta", "Ta", "Ta", "Ta", "Ta", "Ta", "Ta", "Ta", "Ta", "Ta", "Ta", "Se", "Se", "Se", "Se", "Se", "Cd", "Cd", "Cd", "Cd", "Se", "Se", "Cd", "Se", "Cd", "Se", "Cd", "Se", "Cd", "Se", "Cd", "Se", "Cd", "Se", "Cd", "Se", "Cd", "Se", "Cd", "Se", "Cd", "Se", "Cd", "Se", "Cd", "Se", "Cd", "Se", "Cd", "Se", "Cd", "Se", "Cd", "Se", "Cd", "Se", "Se", "Cd", "Cd", "Se", "Ta", "Se", "Se", "Se", "Ta", "Ta", "Ta", "Ta", "Ta", "Ta", "Ta", "Ta", "Ta", "Ta", "Ta", "Ta", "Ta", "Ta", "Ta", "Ta", "Ta", "Ta", "Ta", "Ta", "Ta", "Ta", "Ta", "Ta", "Ta", "Ta", "Ta", "Ta", "Ta", "Ta", "Ta", "Ta"], "cartesian_positions_angstrom": [[-3.748, 4.791, -15.368], [-7.059, 3.884, -15.362], [-0.495, 5.687, -15.301], [-1.593, 3.0, -15.296], [-4.858, 2.116, -15.319], [-5.921, 6.578, -15.297], [-8.111, 1.24, -15.244], [-2.66, 0.353, -15.248], [-5.426, 4.292, -13.187], [-2.122, 5.197, -13.064], [-3.242, 2.605, -12.968], [-7.472, 6.121, -12.963], [-8.646, 3.517, -12.942], [-6.513, 1.731, -12.924], [-4.279, -0.06, -12.875], [-1.067, 0.798, -12.825], [-3.904, 4.779, -11.204], [-0.49, 5.764, -11.09], [-6.052, 0.032, -10.977], [-2.907, 0.994, -10.869], [-8.39, 1.917, -10.836], [-6.656, 4.018, -10.635], [-1.791, 3.424, -10.258], [-2.191, -0.009, -8.346], [-6.496, -0.026, -8.215], [-6.512, 4.392, -8.065], [-2.138, 4.445, -7.888], [-8.636, 3.448, -6.831], [-8.704, 0.81, -6.99], [-4.351, 3.469, -6.862], [-4.331, 0.831, -6.945], [-4.346, 7.088, -4.391], [-4.346, 4.424, -4.391], [-8.692, 7.088, -4.391], [-8.692, 4.424, -4.391], [-6.519, 3.544, -3.136], [-6.519, 0.879, -3.136], [-2.173, 3.544, -3.136], [-2.173, 0.879, -3.136], [-2.173, 7.088, -0.627], [-2.173, 4.424, -0.627], [-6.519, 7.088, -0.627], [-6.519, 4.424, -0.627], [-4.346, 3.544, 0.627], [-4.346, 0.879, 0.627], [-8.692, 3.544, 0.627], [-8.692, 0.879, 0.627], [-8.692, 7.088, 3.136], [-8.692, 4.424, 3.136], [-4.346, 7.088, 3.136], [-4.346, 4.424, 3.136], [-2.173, 3.544, 4.391], [-2.173, 0.879, 4.391], [-6.519, 3.544, 4.391], [-6.519, 0.879, 4.391], [-6.468, 7.048, 6.848], [-6.534, 4.394, 6.951], [-2.109, 7.04, 6.9], [-2.164, 4.384, 6.924], [-0.01, 3.504, 8.247], [-4.317, 0.866, 8.056], [-8.619, 0.82, 8.105], [-4.346, 3.518, 8.165], [-5.132, 0.171, 10.441], [-0.775, 5.083, 10.64], [-8.356, 0.247, 10.729], [-4.178, 4.224, 10.806], [-7.166, 2.62, 10.948], [-1.872, 1.63, 11.0], [-2.302, 4.028, 12.686], [-7.752, 4.92, 12.735], [-6.646, 0.488, 12.84], [-5.508, 3.156, 12.838], [-1.286, 6.683, 12.858], [-4.516, 5.796, 12.863], [-3.501, 1.31, 12.947], [-0.156, 2.246, 12.953], [-0.693, 4.435, 15.118], [-3.926, 3.597, 15.146], [-2.855, 6.241, 15.171], [-6.147, 5.324, 15.157], [-8.312, 0.019, 15.21], [-5.076, 0.897, 15.175], [-1.809, 1.798, 15.21], [-7.206, 2.71, 15.192], [-3.394, 1.347, 17.496], [-4.51, 5.758, 17.485], [-5.575, 3.107, 17.49], [-6.675, 0.45, 17.498], [-7.746, 4.905, 17.486], [-0.15, 2.248, 17.509], [-1.227, 6.659, 17.491], [-2.322, 4.021, 17.468], [-5.025, 0.904, 19.866], [-6.117, 5.344, 19.867], [-7.214, 2.67, 19.854], [-8.276, 0.034, 19.889], [-0.673, 4.455, 19.835], [-1.759, 1.8, 19.856], [-2.838, 6.234, 19.863], [-3.944, 3.558, 19.81]]}}, {"contact_face": "(110)", "contact_strains_percent": [3.4, -3.5], "area_angstrom2": 92.4, "formula": "Cd37Se43Ta72", "electron_barrier_eV": -0.46, "hole_barrier_eV": 1.88, "interface_energy_J_per_m2": 0.42, "rough_electron_barriers_at_the_semiconductors_upper_and_lower_faces_from_the_field_in_its_middle_eV": [-0.6, -0.32], "depth_of_the_deepest_atom_whose_bonding_differs_from_the_bulks_angstrom": 3.9, "k_mesh": [4, 2, 1], "largest_force_eV_per_angstrom": 0.104, "relaxation_settled": true, "thickest_mixed_layer_angstrom": 0.0, "contact_atoms": 72, "contact_atoms_over_3.6_angstrom_from_the_semiconductors": 48, "structure_from_the_learned_potential": {"lattice_angstrom": [[4.346, 7.089, 0.0], [-8.692, 7.089, 0.0], [-0.418, -1.178, 37.861]], "species": ["Ta", "Ta", "Ta", "Ta", "Ta", "Ta", "Ta", "Ta", "Ta", "Ta", "Ta", "Ta", "Ta", "Ta", "Ta", "Ta", "Ta", "Ta", "Ta", "Ta", "Ta", "Ta", "Ta", "Ta", "Se", "Se", "Se", "Se", "Se", "Cd", "Se", "Cd", "Cd", "Cd", "Se", "Cd", "Se", "Se", "Cd", "Cd", "Cd", "Se", "Cd", "Se", "Cd", "Se", "Cd", "Se", "Cd", "Se", "Cd", "Se", "Cd", "Se", "Cd", "Se", "Cd", "Se", "Cd", "Se", "Cd", "Se", "Cd", "Se", "Cd", "Se", "Cd", "Se", "Cd", "Se", "Cd", "Se", "Cd", "Se", "Cd", "Se", "Cd", "Se", "Cd", "Se", "Cd", "Se", "Cd", "Se", "Cd", "Se", "Cd", "Se", "Se", "Cd", "Se", "Se", "Cd", "Cd", "Cd", "Cd", "Cd", "Se", "Se", "Se", "Se", "Se", "Se", "Se", "Ta", "Ta", "Ta", "Ta", "Ta", "Ta", "Ta", "Ta", "Ta", "Ta", "Ta", "Ta", "Ta", "Ta", "Ta", "Ta", "Ta", "Ta", "Ta", "Ta", "Ta", "Ta", "Ta", "Ta", "Ta", "Ta", "Ta", "Ta", "Ta", "Ta", "Ta", "Ta", "Ta", "Ta", "Ta", "Ta", "Ta", "Ta", "Ta", "Ta", "Ta", "Ta", "Ta", "Ta", "Ta", "Ta", "Ta", "Ta"], "cartesian_positions_angstrom": [[-4.741, 3.963, -15.535], [-6.209, 6.89, -15.552], [-0.422, 5.759, -15.52], [1.05, 2.72, -15.511], [-3.292, 6.311, -15.512], [-1.859, 8.719, -15.504], [-4.766, 9.265, -15.491], [-3.32, 11.619, -15.49], [2.468, 5.134, -15.466], [1.07, 8.07, -15.461], [-1.837, 3.356, -15.471], [-0.417, 0.39, -15.431], [-5.51, 5.41, -13.292], [0.28, 4.27, -13.29], [0.426, 9.646, -13.279], [-6.913, 8.282, -13.237], [-1.12, 7.312, -13.204], [-4.031, 7.755, -13.19], [-5.558, 10.691, -13.165], [-4.006, 12.981, -13.182], [-2.54, 4.914, -13.143], [-2.604, 10.154, -13.114], [1.749, 6.619, -13.044], [-1.112, 1.852, -13.041], [-0.431, 5.759, -11.35], [0.948, 2.77, -11.357], [-4.457, 9.35, -11.257], [-4.023, 5.988, -11.218], [-1.046, 9.095, -11.23], [-2.617, 3.39, -10.69], [2.342, 7.82, -10.663], [-2.353, 11.759, -10.672], [2.983, 5.018, -10.672], [-7.938, 7.251, -10.584], [-2.173, 4.237, -8.22], [-6.534, 7.077, -8.24], [2.264, 4.465, -8.183], [-2.123, 11.464, -8.077], [2.219, 7.08, -7.89], [-2.256, 6.837, -8.0], [0.014, 10.571, -6.849], [-0.077, 7.908, -6.957], [-4.303, 10.628, -6.879], [-4.378, 7.95, -6.97], [0.062, 3.596, -6.906], [0.048, 0.956, -6.833], [0.0, 7.088, -4.391], [0.0, 4.424, -4.391], [-4.346, 7.088, -4.391], [-4.346, 4.424, -4.391], [-4.346, 14.177, -4.391], [-4.346, 11.513, -4.391], [-2.173, 3.544, -3.136], [2.173, 7.968, -3.136], [-2.173, 10.633, -3.136], [-2.173, 7.968, -3.136], [-6.519, 10.633, -3.136], [-6.519, 7.968, -3.136], [2.173, 7.088, -0.627], [2.173, 4.424, -0.627], [-2.173, 7.088, -0.627], [-2.173, 4.424, -0.627], [-6.519, 7.088, -0.627], [-2.173, 11.513, -0.627], [0.0, 3.544, 0.627], [0.0, 0.879, 0.627], [0.0, 10.633, 0.627], [0.0, 7.968, 0.627], [-4.346, 10.633, 0.627], [-4.346, 7.968, 0.627], [-4.346, 14.177, 3.136], [-4.346, 11.513, 3.136], [0.0, 7.088, 3.136], [0.0, 4.424, 3.136], [-4.346, 7.088, 3.136], [-4.346, 4.424, 3.136], [-6.519, 10.633, 4.391], [-6.519, 7.968, 4.391], [-2.173, 3.544, 4.391], [2.173, 7.968, 4.391], [-2.173, 10.633, 4.391], [-2.173, 7.968, 4.391], [-6.459, 6.941, 6.764], [-2.33, 11.419, 6.958], [2.12, 6.964, 6.825], [2.13, 4.344, 7.044], [-2.148, 7.146, 6.892], [-2.168, 4.491, 6.942], [0.026, 0.846, 7.822], [-4.389, 3.596, 7.984], [-4.387, 7.901, 8.084], [0.059, 8.045, 8.081], [-0.093, 3.467, 8.205], [-4.45, 10.588, 8.446], [-8.29, 7.521, 10.295], [-4.708, 6.89, 10.445], [0.581, 8.47, 10.585], [-4.807, 4.222, 10.73], [-3.862, 12.033, 10.88], [-0.985, 2.788, 10.964], [1.612, 5.631, 11.076], [-6.245, 9.465, 11.061], [-1.719, 5.999, 11.134], [-2.809, 9.032, 11.163], [-6.502, 5.738, 12.771], [3.534, 6.304, 12.837], [-0.836, 9.868, 12.895], [0.582, 1.593, 12.897], [-3.646, 5.126, 12.931], [-0.805, 4.486, 12.947], [-3.749, 10.517, 12.981], [-5.137, 8.121, 12.977], [0.545, 6.902, 13.01], [2.044, 3.969, 13.036], [-2.283, 7.499, 13.1], [-2.362, 2.132, 13.098], [-1.55, 11.362, 15.202], [-7.328, 7.191, 15.198], [-4.465, 11.964, 15.245], [2.806, 7.753, 15.276], [-0.111, 3.029, 15.281], [-4.441, 6.611, 15.278], [-5.894, 9.556, 15.289], [1.318, 5.432, 15.301], [-3.013, 3.659, 15.299], [-0.117, 8.399, 15.324], [-1.547, 5.985, 15.335], [-3.013, 9.016, 15.334], [-2.284, 2.163, 17.64], [-0.826, 4.521, 17.667], [-3.724, 5.139, 17.63], [-6.618, 5.732, 17.59], [0.618, 6.894, 17.669], [-2.275, 7.504, 17.66], [-5.173, 8.096, 17.641], [0.622, 1.577, 17.629], [-0.843, 9.878, 17.643], [-3.74, 10.474, 17.647], [2.061, 3.946, 17.65], [3.518, 6.308, 17.634], [-2.993, 3.658, 19.987], [-1.556, 6.031, 20.005], [-4.448, 6.618, 19.995], [-7.346, 7.195, 19.973], [-0.088, 8.382, 20.017], [-3.008, 8.981, 19.997], [-5.907, 9.564, 20.006], [-0.106, 3.052, 20.008], [-1.553, 11.343, 19.973], [-4.466, 11.932, 20.012], [1.338, 5.422, 20.028], [2.801, 7.776, 20.018]]}, "structure_relaxed_in_r2scan": {"lattice_angstrom": [[4.346, 7.089, 0.0], [-8.692, 7.089, 0.0], [-0.415, -1.176, 37.855]], "species": ["Ta", "Ta", "Ta", "Ta", "Ta", "Ta", "Ta", "Ta", "Ta", "Ta", "Ta", "Ta", "Ta", "Ta", "Ta", "Ta", "Ta", "Ta", "Ta", "Ta", "Ta", "Ta", "Ta", "Ta", "Se", "Se", "Se", "Se", "Se", "Cd", "Se", "Cd", "Cd", "Cd", "Se", "Cd", "Se", "Se", "Cd", "Cd", "Cd", "Se", "Cd", "Se", "Cd", "Se", "Cd", "Se", "Cd", "Se", "Cd", "Se", "Cd", "Se", "Cd", "Se", "Cd", "Se", "Cd", "Se", "Cd", "Se", "Cd", "Se", "Cd", "Se", "Cd", "Se", "Cd", "Se", "Cd", "Se", "Cd", "Se", "Cd", "Se", "Cd", "Se", "Cd", "Se", "Cd", "Se", "Cd", "Se", "Cd", "Se", "Cd", "Se", "Se", "Cd", "Se", "Se", "Cd", "Cd", "Cd", "Cd", "Cd", "Se", "Se", "Se", "Se", "Se", "Se", "Se", "Ta", "Ta", "Ta", "Ta", "Ta", "Ta", "Ta", "Ta", "Ta", "Ta", "Ta", "Ta", "Ta", "Ta", "Ta", "Ta", "Ta", "Ta", "Ta", "Ta", "Ta", "Ta", "Ta", "Ta", "Ta", "Ta", "Ta", "Ta", "Ta", "Ta", "Ta", "Ta", "Ta", "Ta", "Ta", "Ta", "Ta", "Ta", "Ta", "Ta", "Ta", "Ta", "Ta", "Ta", "Ta", "Ta", "Ta", "Ta"], "cartesian_positions_angstrom": [[-4.738, 3.956, -15.58], [-6.214, 6.892, -15.61], [-0.438, 5.762, -15.547], [1.005, 2.737, -15.559], [-3.314, 6.318, -15.593], [-1.88, 8.703, -15.544], [-4.787, 9.279, -15.559], [-3.333, 11.62, -15.521], [2.444, 5.128, -15.503], [1.057, 8.072, -15.485], [-1.847, 3.351, -15.511], [-0.424, 0.381, -15.503], [-5.484, 5.398, -13.28], [0.269, 4.278, -13.28], [0.431, 9.62, -13.254], [-6.912, 8.298, -13.26], [-1.188, 7.345, -13.192], [-4.065, 7.757, -13.243], [-5.572, 10.768, -13.195], [-3.979, 13.022, -13.196], [-2.54, 4.886, -13.18], [-2.639, 10.137, -13.141], [1.748, 6.617, -13.058], [-1.088, 1.842, -13.054], [-0.382, 5.826, -11.334], [0.933, 2.79, -11.344], [-4.513, 9.332, -11.298], [-3.953, 6.043, -11.242], [-1.064, 9.13, -11.22], [-2.542, 3.406, -10.708], [2.348, 7.824, -10.642], [-2.398, 11.805, -10.693], [3.005, 5.053, -10.681], [-7.9, 7.291, -10.604], [-2.171, 4.255, -8.205], [-6.527, 7.062, -8.268], [2.267, 4.476, -8.163], [-2.117, 11.437, -8.063], [2.25, 7.096, -7.911], [-2.254, 6.856, -7.998], [0.018, 10.553, -6.865], [-0.062, 7.892, -6.941], [-4.301, 10.616, -6.898], [-4.378, 7.939, -6.939], [0.069, 3.594, -6.929], [0.064, 0.961, -6.809], [0.0, 7.088, -4.391], [0.0, 4.424, -4.391], [-4.346, 7.088, -4.391], [-4.346, 4.424, -4.391], [-4.346, 14.177, -4.391], [-4.346, 11.513, -4.391], [-2.173, 3.544, -3.136], [2.173, 7.968, -3.136], [-2.173, 10.633, -3.136], [-2.173, 7.968, -3.136], [-6.519, 10.633, -3.136], [-6.519, 7.968, -3.136], [2.173, 7.088, -0.627], [2.173, 4.424, -0.627], [-2.173, 7.088, -0.627], [-2.173, 4.424, -0.627], [-6.519, 7.088, -0.627], [-2.173, 11.513, -0.627], [0.0, 3.544, 0.627], [0.0, 0.879, 0.627], [0.0, 10.633, 0.627], [0.0, 7.968, 0.627], [-4.346, 10.633, 0.627], [-4.346, 7.968, 0.627], [-4.346, 14.177, 3.136], [-4.346, 11.513, 3.136], [0.0, 7.088, 3.136], [0.0, 4.424, 3.136], [-4.346, 7.088, 3.136], [-4.346, 4.424, 3.136], [-6.519, 10.633, 4.391], [-6.519, 7.968, 4.391], [-2.173, 3.544, 4.391], [2.173, 7.968, 4.391], [-2.173, 10.633, 4.391], [-2.173, 7.968, 4.391], [-6.464, 6.943, 6.784], [-2.321, 11.411, 6.934], [2.167, 6.948, 6.853], [2.151, 4.318, 7.027], [-2.16, 7.138, 6.922], [-2.121, 4.48, 6.91], [0.053, 0.843, 7.876], [-4.358, 3.577, 7.922], [-4.395, 7.884, 8.097], [0.075, 8.023, 8.037], [-0.067, 3.473, 8.254], [-4.423, 10.566, 8.466], [-8.019, 7.532, 10.354], [-4.764, 6.811, 10.466], [0.581, 8.438, 10.571], [-4.704, 4.098, 10.626], [-3.892, 12.044, 10.839], [-0.923, 2.77, 10.953], [1.475, 5.572, 11.113], [-6.094, 9.597, 11.16], [-1.85, 5.948, 11.049], [-2.728, 9.074, 11.1], [-6.587, 5.774, 12.804], [3.508, 6.33, 12.841], [-0.84, 9.871, 12.881], [0.596, 1.614, 12.941], [-3.708, 5.145, 12.885], [-0.813, 4.514, 12.911], [-3.796, 10.518, 12.931], [-5.157, 8.073, 13.0], [0.542, 6.975, 13.036], [2.017, 4.018, 13.111], [-2.293, 7.504, 13.021], [-2.338, 2.168, 13.053], [-1.575, 11.357, 15.209], [-7.352, 7.214, 15.248], [-4.462, 11.961, 15.261], [2.783, 7.791, 15.299], [-0.132, 3.074, 15.307], [-4.464, 6.619, 15.284], [-5.911, 9.568, 15.356], [1.307, 5.459, 15.379], [-3.04, 3.667, 15.288], [-0.147, 8.397, 15.339], [-1.588, 6.007, 15.335], [-3.016, 9.005, 15.329], [-2.302, 2.182, 17.627], [-0.854, 4.546, 17.661], [-3.744, 5.144, 17.584], [-6.631, 5.731, 17.559], [0.589, 6.918, 17.676], [-2.304, 7.51, 17.647], [-5.196, 8.095, 17.634], [0.601, 1.587, 17.623], [-0.856, 9.872, 17.619], [-3.749, 10.468, 17.627], [2.048, 3.956, 17.664], [3.51, 6.325, 17.613], [-2.998, 3.65, 19.954], [-1.575, 6.03, 20.005], [-4.474, 6.623, 19.96], [-7.363, 7.199, 19.952], [-0.088, 8.382, 20.016], [-3.017, 8.99, 19.99], [-5.931, 9.58, 19.99], [-0.126, 3.069, 19.994], [-1.564, 11.334, 19.941], [-4.477, 11.934, 19.996], [1.328, 5.43, 20.041], [2.798, 7.787, 19.998]]}}], "notes_on_the_results": {"notes": ["in cells 1 and 2 the two interfaces together are rich in the semiconductor's anions, as the search could choose among a face's endings and add atoms; a real contact with fewer to draw on could have another barrier", "at electron barriers under 0.16 eV the Fermi level is inside r²SCAN's own conduction band, whose electrons may hold the barrier up", "the search could add or remove atoms at the chemical potentials given, as if from a reservoir, and the interface energy includes what that gained; had the two crystals been their only source, with pure elements left over, the same cells would give 0.79 J/m², or less if those elements reacted in turn", "the calculated gap is 0.2 to 0.4 eV narrower than the measured one"]}, "run_times": ["structure search with the learned potential PET-MAD, 3 runs (101 to 152 atoms): 810 to 1,118 s each on 16 vCPUs (AMD EPYC).", "r²SCAN relaxation in our DFT code, 2 runs (101 to 152 atoms): 207 to 390 s each on 16 vCPUs (AMD EPYC).", "r²SCAN single point in our DFT code (101 atoms): 738 s on 16 vCPUs (AMD EPYC).", "r²SCAN single point in our DFT code (152 atoms): 259 s on 60 vCPUs (AMD EPYC)."]}